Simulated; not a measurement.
{"step": "CH2C(CH2)CH2O* + O* → CH2C(CH)CH2O* + OH*", "face": "Ru(10-15)", "about": "Part of a network of reactions for the thermal atomic layer deposition of Ru on itself. The slab was cut from the crystal at rev-vdW-DF2's lattice (a = 2.711, c = 4.276 Å), and is 7.2 Å thick, with its lowest 50% of atoms held. It has narrow (0001) terraces, between steps of both close-packed sorts. In rev-vdW-DF2's tests of this slab with Cl, CO and an adatom, a finer k-mesh than the energies' moved an energy of adsorption by up to 0.01 eV (0.6%), a wider cell (where the site was the same) by 0.01 eV (0.6%), and more held layers by 0.13 eV (7.0%), where the percentages are of those energies' mean size.", "method": "Plane-wave PAW DFT in our DFT code. rev-vdW-DF2 made the structures and vibrations, from starts that learned potentials proposed, and r²SCAN+rVV10, optB88-vdW and RPBE are single points on those structures. optB88-vdW is close kin to rev-vdW-DF2, so their agreement shows little, and RPBE has no dispersion, so it binds large fragments too weakly. A star marks what is adsorbed. Each fragment is alone in its cell on a clean face, where a film that grows is crowded and rough. Energies are electronic, with no zero-point energy unless they say so. The slab is Ru80, with its lowest 40 atoms held, in a cell of 1.35 nm² by 25 Å, with a dipole correction. Its k-mesh is 2×2 shifted for structures and 3×3 for energies, which are extrapolated from a Gaussian smearing of 0.2 eV. Each energy had a search for lower electronic states. rev-vdW-DF2's also tested for a magnet, and the other methods have spin only where it found one. Wavenumbers are with the slab held still, so by the reduced mass the stretch of a bond to one of its atoms is too low, by up to about half where that atom is much the lighter. Reactants and products are each at their lowest found, and apart, from runs that aren't among those timed here. Atoms count as bonded within 1.22 times the sum of their covalent radii plus 0.1 Å, and hollows of different stacking aren't told apart.", "search": "The learned potential PET-MAD began 18 scans and 40 guesses with the bonds half made, and refined the lowest, which it also tried at 24 other places. Another learned potential climbed from 32 copies of the lowest tops. DFT tried 2 of the lowest paths, and a lower one may exist. Moves between sites and conformers are taken to be faster than the step. One calculator jumped between all these structures, which is the likely cause of any warning on its trajectory's energy.", "known_errors": ["Against 15 barriers of small molecules on Ru, Rh, Ir and NiAl, derived from measurements (three are those of functionals that match molecular beams, one of them RPBE), the mean absolute error was 0.41 eV (46% of the mean size) in rev-vdW-DF2, 0.50 (55%) in r²SCAN+rVV10, 0.35 (39%) in optB88-vdW and 0.16 (18%) in RPBE. On average rev-vdW-DF2 put the 7 from the gas 0.56 eV (77%) too low, the 5 splittings on the surface 0.29 eV (31%) too low and the 3 recombinations 0.28 eV (22%) too high. In rev-vdW-DF2, 29 differences between them of over 0.2 eV (0.87 on average) were 58% off, and 86% had the right sign. So rev-vdW-DF2 missed our pass mark (0.2 eV and 25%, with differences under 50% off and 85% right in sign). RPBE met it. Trends between faces are barely tested. No measured case had a halogen, a precursor or a large ligand, or was on Mo or a silicide.", "A random 162 steps were searched again on PET-MAD alone, about three times as hard and from another seed. In rev-vdW-DF2 its top was over 0.1 eV lower (about 14% of a typical barrier) in 24, and that much higher in 11. Only 10 of the lower ones were converged saddles that lead to the products, and those were at most 0.5 eV lower.", "As a test of the program alone, VASP made r²SCAN+rVV10 single points on the same structures for 1099 steps of smaller fragments without spin. Its barriers differed from our DFT code's by a mean 0.004 eV (0.6% of their mean size), and by at most 0.03."], "outcome": "The top is a saddle that was converged on DFT's forces, with a negative curvature along its mode. DFT relaxations from its two sides gave the structures before and after it. Those could stop at 0.05 eV/Å, so either may be a shelf and no true minimum.", "top_above_the_reactants_eV": {"rev-vdW-DF2": 1.63, "r²SCAN+rVV10": 1.69, "optB88-vdW": 1.79, "RPBE": 2.09, "range": "0.46 eV, 26% of their mean size (0.16 eV without RPBE)"}, "reaction_energy_eV": {"rev-vdW-DF2": 0.32, "r²SCAN+rVV10": 0.28, "optB88-vdW": 0.43, "RPBE": 0.64, "range": "0.36 eV, 86% of their mean size (0.15 eV without RPBE)", "signs": "agree"}, "rates": {"about": "By transition-state theory, at kT/h over the highest in free energy of the top and the two sides, with no tunnelling, diffusion or count of equivalent paths. Where two fragments meet, a constant is per site, and is to be multiplied by both coverages. The adsorbate's atoms vibrate harmonically on a rigid slab, with imaginary modes and those under 50 cm⁻¹ raised to that, which understates the entropy of what is loosely bound.", "°C": [200, 300, 400], "forward": {"rev-vdW-DF2_zero_point_change_to_the_top_eV": -0.22, "rev-vdW-DF2_prefactor_over_the_top_at_300_°C_per_s": "4.1e+12", "log10_rate_constant_per_s": {"rev-vdW-DF2": [-2.5, 0.2, 2.1], "r²SCAN+rVV10": [-3.1, -0.3, 1.7], "optB88-vdW": [-4.2, -1.2, 0.9], "RPBE": [-7.4, -3.9, -1.3], "range": [4.9, 4.1, 3.4], "range_without_RPBE": [1.7, 1.4, 1.2]}}, "backward": {"rev-vdW-DF2_zero_point_change_to_the_top_eV": -0.13, "rev-vdW-DF2_prefactor_over_the_top_at_300_°C_per_s": "4.9e+12", "log10_rate_constant_per_s": {"rev-vdW-DF2": [0.1, 2.4, 3.9], "r²SCAN+rVV10": [-0.9, 1.5, 3.2], "optB88-vdW": [-0.5, 1.9, 3.5], "RPBE": [-1.4, 1.1, 2.8], "range": [1.5, 1.3, 1.1], "range_without_RPBE": [1.0, 0.9, 0.7]}}}, "in_rev-vdW-DF2": {"apart": {"CH2C(CH2)CH2O*": "C to 2 Ru; C to 1 Ru (×2); O to 1 Ru", "O*": "O to 2 Ru", "CH2C(CH)CH2O*": "C to 3 Ru; H to 1 Ru; C to 1 Ru; C to 2 Ru; O to 2 Ru", "OH*": "O to 2 Ru"}, "along_the_path": {"before": {"eV_against_the_top_on_the_structures_mesh": -1.45, "parting_C5–H7_Å": 1.15, "forming_H7–O12_Å": 3.28, "bonded": "C to 2 Ru; C to 1 Ru; C to 3 Ru; H to 1 Ru; O to 2 Ru (×2)"}, "top": {"eV_against_the_top_on_the_structures_mesh": 0.0, "parting_C5–H7_Å": 1.45, "forming_H7–O12_Å": 1.38, "bonded": "C to 2 Ru; C to 1 Ru; C to 3 Ru; H to 1 Ru (×2); O to 2 Ru (×2)"}, "after": {"eV_against_the_top_on_the_structures_mesh": -1.2, "parting_C5–H7_Å": 3.35, "forming_H7–O12_Å": 0.97, "bonded": "C to 2 Ru; C to 1 Ru; C to 3 Ru; H to 1 Ru; O to 2 Ru (×2)"}}, "at_the_top": {"bonds_to_the_slab_Å": {"C1–Ru(s)": [2.27, 2.38], "C4–Ru(s)": [2.43], "C5–Ru(s)": [2.18, 2.36, 2.36], "H6–Ru(s)": [1.96], "H7–Ru(s)": [2.0], "O11–Ru(s)": [2.07, 2.19], "O12–Ru(s)": [2.01, 2.09]}, "own_bonds_Å": {"C1–C4": 1.45, "C4–C5": 1.45, "C5–H6": 1.16, "C4–C8": 1.53, "C8–O11": 1.44}, "bader_charge_e": -1.69, "bader_charges_e": {"C1": -0.25, "C4": -0.07, "C5": -0.44, "C8": 0.49, "O11": -0.98, "O12": -0.91}, "work_function_eV": {"clean": 4.87, "with_it": 4.73}, "d_band_centre_of_the_bonded_atoms_when_clean_eV": -1.41, "largest_move_of_a_slab_atom_Å": 0.1, "wavenumbers_cm-1": "1657i 110 138 195 218 223 258 281 310 352 376 437 497 536 598 651 763 818 904 943 953 995 1135 1159 1192 1269 1271 1293 1323 1362 1424 2343 2709 2893 2954 3015", "structure_Å": "C1 0.00 0.00 1.39; H2 -0.62 0.92 1.22; H3 0.59 0.04 2.32; C4 -0.75 -1.23 1.21; C5 -2.08 -1.36 0.65; H6 -2.49 -2.38 1.03; H7 -3.25 -0.68 1.16; C8 -0.18 -2.44 1.96; H9 -0.18 -2.24 3.05; H10 -0.78 -3.34 1.76; O11 1.18 -2.63 1.54; O12 -4.61 -0.56 1.38; Ru(s) 1.02 1.55 -0.11; Ru(s) 1.32 -1.15 -0.06; Ru(s) -1.00 -1.42 -1.44; Ru(s) -3.29 -0.27 -0.80; Ru(s) -3.06 -3.00 -0.74; Ru(s) 1.61 -3.81 -0.10; Ru(s) -5.50 0.81 0.06; Ru(s) -5.33 -1.84 0.00"}}, "run_times": ["a search for a fragment's poses with the learned potential PET-MAD (91 atoms): 562 s on 16 vCPUs (AMD EPYC).", "a search for a step's saddles with the learned potential PET-MAD (92 atoms): 1,317 s on 16 vCPUs (AMD EPYC).", "rev-vdW-DF2 search for a saddle and its ends in our DFT code, with the learned potential PET-MAD choosing the steps, 2 runs (92 atoms): 628 to 1,761 s each on 16 vCPUs (AMD EPYC, Intel Xeon).", "rev-vdW-DF2 relaxation of a slab in our DFT code (80 atoms): 45 s on 16 vCPUs (AMD EPYC).", "rev-vdW-DF2 single point on a slab in our DFT code, with a search for lower electronic states, 3 runs (80 to 92 atoms): 31 to 728 s each on 16 vCPUs (AMD EPYC, Intel Xeon).", "r²SCAN+rVV10 single point on a slab in our DFT code, with a search for lower electronic states, 2 runs (80 to 92 atoms): 170 to 888 s each on 16 vCPUs (AMD EPYC, Intel Xeon).", "optB88-vdW single point on a slab in our DFT code, with a search for lower electronic states, 2 runs (80 to 92 atoms): 45 to 72 s each on 16 vCPUs (AMD EPYC).", "RPBE single point on a slab in our DFT code, with a search for lower electronic states, 2 runs (80 to 92 atoms): 39 to 107 s each on 16 vCPUs (AMD EPYC, Intel Xeon).", "searches for saddles and their ends with a learned potential, and not DFT (92 atoms): 17 s on one shared H100.", "rev-vdW-DF2 force constants of an adsorbate by finite differences in our DFT code, 2 runs (92 atoms): 815 to 915 s each on 16 vCPUs (AMD EPYC)."]}